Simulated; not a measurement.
{"film": "amorphous La₂O₃", "guest": "Cr", "charge": "+3", "method": "Plane-wave PAW DFT in our DFT code, at Γ, in fixed periodic cells with one added atom of the guest. Many starts were proposed by a learned potential, and r²SCAN found every structure here, with a cutoff of 330 eV, coarse grids and a held total spin. Energies are single points at those structures, with a free spin and the program's search for lower electronic states, in r²SCAN, r²SCAN+rVV10 and PBEsol at 570 eV, and in HSE06 and DD-PBE0 at 510 eV. (The cutoffs are smooth, and the program's warnings quote their upper ends, 10% higher.) Another method may prefer another site, spin or path than r²SCAN's. DD-PBE0 is PBE0 with 1/ε∞ of exact exchange, here 0.24. A full shell with a wide gap was tested for a magnetic state only in r²SCAN. There is no spin–orbit coupling, and no thermal or zero-point term. A cell's highest filled and lowest empty Kohn–Sham levels are given where they lie at the guest, shifted for its images, which can put them outside the gap.", "cells": "The film is modelled by 6 periodic cells, with no surface, which were chosen from 9 for a low energy and a wide gap. First the learned potential PET-MAD-S 1.6 quenched them from the melt at a median rate of about 400 K/ps, with springs to keep hot anions from pairing. r²SCAN, in an earlier build of our DFT code, then aged each by keeping whichever of over 100 local disturbances lowered it, and r²SCAN+rVV10 relaxed it to zero stress. This record uses 1 of them. Cell 2 is left out, as its film partly crystallised during the searches. Cell 3 is left out, as its film partly crystallised during the searches.", "check_against_measurements": "This film and charge haven't been checked. In the method's main check, which it missed, singly charged ions' barriers in SiO₂ and As₂Se₃ were about a quarter too low. Six looser comparisons were from 56% too low to 31% too high, and four disputed or doubtful measurements were missed by factors of 2 to 9.", "known_errors": "Cells' barriers scatter by a median 21% of their mean. A missed chain leaves a barrier too high, and a missed site too low. Searched twice as hard from another seed, 11 barriers under 2.8 eV moved by a mean of 7% (37% at worst). Higher ones are usually too high: 11 moved by a mean of 12% (39% at worst), mostly downwards. The RPA, at r²SCAN's structures, differed from 113 full shells' barriers by a mean of 4%, and VASP's r²SCAN from 14 barriers by 1%. In cells four times as large, 9 barriers at charge +1 moved by a mean of 1.4%, and 3 other saddles weren't found again. Real films have rarer and deeper traps, and other defects, than a few small cells do.", "film_alone": {"atoms_in_a_cell": {"La": 42, "O": 63}, "density_g_per_cm3": 6.28, "r²SCAN_permittivity_at_Γ_as_a_median_of_three_cells": {"static": 26.45, "optical": 4.24}, "gap_at_Γ_eV": {"r²SCAN": 3.87, "r²SCAN+rVV10": 3.78, "PBEsol": 3.37, "HSE06": 4.91, "DD-PBE0": 5.56}}, "definitions": "A cell's barrier is the highest top on the lowest chain of hops found that takes the guest from its lowest site to a site at least 10 Å away, and counts from the lowest site. The search, in r²SCAN, pulled the guest from the low sites in many directions, ran elastic bands between some of them, converged the saddles that mattered, and relaxed to both sides of each. The other methods were run only at the first site and r²SCAN's one or two highest tops, so they can miss their own highest. It's that atom's own barrier, with no field and no other defect. The charge is the whole cell's, and the barrier has no correction for its images. The film's strain energy is that of its atoms as they stand, with the guest taken away, over the untouched film. Its lasting change compares the last site with the first, each emptied and relaxed. Two of the film's atoms count as bonded up to 0.33 Å over their covalent radii's sum, unless both are Si, Ge, B or P and they share two or more N, O or C neighbours. A bond is listed as broken or made only if their distance also changes by over 0.5 Å, and a metal's contacts with metals, Si or Ge aren't listed.", "this_charge's_mean_energy_over_the_stablest_at_mid-gap_eV": {"r²SCAN": 0.0, "HSE06": 0.0}, "methods_spread_percent_of_r²SCAN's": 13, "rates": {"about": "log₁₀ of the rate a second of such a move, from each method's mean barrier, with an assumed prefactor of 10¹³ a second, no field, and the film and the charge unchanged. An error of 0.2 eV is 1.5 powers of ten at 400 °C.", "100 °C": {"r²SCAN": -28.6, "r²SCAN+rVV10": -28.9, "PBEsol": -23.5, "HSE06": -28.5, "DD-PBE0": -28.3, "r²SCAN's_slowest_and_fastest_cells": [-28.6, -28.6]}, "400 °C": {"r²SCAN": -10.1, "r²SCAN+rVV10": -10.2, "PBEsol": -7.2, "HSE06": -10.0, "DD-PBE0": -9.9, "r²SCAN's_slowest_and_fastest_cells": [-10.1, -10.1]}}, "by_cell": {"cell 1": {"search": "6 paths that a learned potential proposed, 199 pulls and 10 bands met 195 sites and 29 converged saddles, in 18,283 force calls, of which the last 4,091 gained little or nothing.", "r²SCAN": {"lowest_site": {"film's_bonds_changed": {"broken": {"La–O": 31}, "made": {"La–O": 37}}, "neighbours_Å": "O 1.87, O 1.94, O 1.94, O 1.99, O 2.08", "guest's_Bader_charge_e": 1.7, "cell's_moment_μB": 3.0, "guest's_Hirshfeld_moment_μB": 2.58, "highest_filled_level": {"over_the_film's_valence_edge_eV": 0.74, "share_on_the_guest": 0.61}, "lowest_empty_level": {"over_the_film's_valence_edge_eV": 2.63, "share_on_the_guest": 0.54}, "film's_strain_energy_eV": 4.86, "atoms_within_3.6_Å_of_the_guest_xyz": "O 0.20 -1.75 -0.62; O -1.48 -0.28 1.22; O -1.24 0.30 -1.47; O 1.07 0.37 1.63; O 1.69 0.61 -1.06; La 2.72 -1.34 -0.15; La -2.38 -2.05 -0.19; La 0.27 1.71 -2.65; La 0.10 -1.83 2.68; La 2.20 2.41 0.58; La -1.10 1.72 2.68; La -3.34 1.19 -0.33"}, "highest_top": {"distance_from_the_lowest_site_Å": 9.9, "film's_bonds_changed_since_then": {"broken": {"La–O": 12}, "made": {"La–O": 9}}, "neighbours_Å": "O 1.72, O 1.82, O 1.82", "guest's_Bader_charge_e": 1.58, "cell's_moment_μB": 3.0, "guest's_Hirshfeld_moment_μB": 2.64, "highest_filled_level": {"over_the_film's_valence_edge_eV": 0.81, "share_on_the_guest": 0.58}, "lowest_empty_level": {"over_the_film's_valence_edge_eV": 2.2, "share_on_the_guest": 0.58}, "film's_strain_energy_eV": 6.5, "atoms_within_3.6_Å_of_the_guest_xyz": "O 0.14 -0.19 1.70; O 0.71 -1.42 -0.88; O 0.15 1.37 -1.19; La 2.19 0.09 -2.01; O -2.01 -1.49 -1.64; O -2.64 -0.88 1.29; O -0.34 2.86 1.41; La -1.62 -2.83 0.32; La -1.71 1.19 2.56; La -1.08 0.38 -3.26"}, "hops": [{"top_eV": 2.77, "neighbours_at_the_top_Å": "O 1.82, O 1.96, O 1.97, O 2.01, O 2.64, La 2.94", "next_site_eV": 2.05, "neighbours_there_Å": "O 1.89, O 1.96, O 1.99, O 2.03, O 2.12", "guest_moves_Å": 2.8, "film's_largest_move_Å": 2.0, "lesser_sites_passed": 3}, {"top_eV": 2.27, "neighbours_at_the_top_Å": "O 1.85, O 1.94, O 1.95, O 1.95", "next_site_eV": 1.15, "neighbours_there_Å": "O 1.84, O 1.84, O 1.93, O 1.94", "guest_moves_Å": 1.8, "film's_largest_move_Å": 1.9, "lesser_sites_passed": 2}, {"top_eV": 1.82, "neighbours_at_the_top_Å": "O 1.81, O 1.83, O 1.84, O 1.98", "next_site_eV": 0.17, "neighbours_there_Å": "O 1.89, O 1.93, O 1.99, O 2.00, O 2.04", "guest_moves_Å": 3.7, "film's_largest_move_Å": 1.8, "lesser_sites_passed": 4}, {"top_eV": 0.38, "neighbours_at_the_top_Å": "O 1.88, O 1.92, O 1.97, O 2.02, O 2.04", "next_site_eV": 0.12, "neighbours_there_Å": "O 1.88, O 1.92, O 1.96, O 2.01, O 2.06", "guest_moves_Å": 0.1, "film's_largest_move_Å": 2.1, "lesser_sites_passed": 1}, {"top_eV": 2.3, "neighbours_at_the_top_Å": "O 1.74, O 1.76, O 1.77, La 3.12", "next_site_eV": 1.34, "neighbours_there_Å": "O 1.92, O 1.93, O 2.00, O 2.04, O 2.05", "guest_moves_Å": 2.3, "film's_largest_move_Å": 2.1}, {"top_eV": 3.08, "neighbours_at_the_top_Å": "O 1.72, O 1.82, O 1.82", "next_site_eV": 2.34, "neighbours_there_Å": "O 1.84, O 1.92, O 1.92, O 1.97, O 2.19, La 2.92", "guest_moves_Å": 2.6, "film's_largest_move_Å": 1.3}], "film's_bonds_changed_at_the_end": {"broken": {"La–O": 15}, "made": {"La–O": 12}}, "lasting_change_in_the_film_eV": -0.8}}}, "run_times": ["further relaxations at one charge, in r²SCAN at the searches' cutoff, in our DFT code (106 atoms): 255 s on one H100.", "a stretch of the search for hops, in r²SCAN at the searches' cutoff, in our DFT code, 2 runs (106 atoms): 897 to 3,261 s each on one H100.", "searches for saddles and their ends with a learned potential, and not DFT, 2 runs (106 atoms): 619 to 721 s each on one shared H100.", "saddles from proposed paths, in r²SCAN at the searches' cutoff, in our DFT code (106 atoms): 493 s on one H100.", "bands that could complete a lower chain, in r²SCAN at the searches' cutoff, in our DFT code (106 atoms): 80 s on one H100.", "single points in r²SCAN, with the search for lower states, in our DFT code, 4 runs (105 to 106 atoms): 220 to 1,653 s each on 8 vCPUs (AMD EPYC 9755).", "single points in r²SCAN, then r²SCAN+rVV10, then PBEsol, with the search for lower states, in our DFT code, 2 runs (106 atoms): 382 to 502 s each on 8 vCPUs (AMD EPYC 9755).", "single points in HSE06, then DD-PBE0, with the search for lower states, in our DFT code, 2 runs (106 atoms): 40 to 43 s each on one H100.", "relaxations of the film with the guest taken out, in r²SCAN at the searches' cutoff, in our DFT code (105 atoms): 929 s on 4 vCPUs (AMD EPYC 9755)."]}